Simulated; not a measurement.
{"fragment": "BH2N(C(CH3)(NCH(CH3)2))(CH(CH3)2)", "formula": "BC8H19N2", "face": "Cu(111)", "about": "Part of a network of reactions for the thermal atomic layer deposition of Cu on itself. The slab was cut from the crystal at rev-vdW-DF2's lattice (a = 3.608 Å), and is 6.2 Å thick, with its lowest 50% of atoms held. In rev-vdW-DF2's tests of this slab with Cl, CO and an adatom, a finer k-mesh than the energies' moved an energy of adsorption by up to 0.02 eV (1.4%), a wider cell (where the site was the same) by 0.03 eV (2.2%), and more held layers by 0.04 eV (3.0%), where the percentages are of those energies' mean size.", "method": "Plane-wave PAW DFT. rev-vdW-DF2 made the structures and vibrations, from starts that learned potentials proposed, and r²SCAN+rVV10, optB88-vdW and RPBE are single points on those structures. optB88-vdW is close kin to rev-vdW-DF2, so their agreement shows little, and RPBE has no dispersion, so it binds large fragments too weakly. A star marks what is adsorbed. Each fragment is alone in its cell on a clean face, where a film that grows is crowded and rough. Energies are electronic, with no zero-point energy unless they say so. The slab is Cu100, with its lowest 50 atoms held, in a cell of 1.41 nm² by 25 Å, with a dipole correction. Its k-mesh is 2×2 shifted for structures and 3×3 shifted for energies, which are extrapolated from a Gaussian smearing of 0.2 eV. Each energy had a search for lower electronic states. rev-vdW-DF2's also tested for a magnet, and the other methods have spin only where it found one. Free molecules and solids were relaxed in rev-vdW-DF2 too, in cells and meshes of their own, and each method has one cutoff for them and the slab. Atoms count as bonded within 1.22 times the sum of their covalent radii plus 0.1 Å, and hollows of different stacking aren't told apart. Wavenumbers are with the slab held still, so by the reduced mass the stretch of a bond to one of its atoms is too low, by up to about half where that atom is much the lighter.", "search": "The learned potential PET-MAD relaxed 112 starts, which were made by docking it at random sites. It then tried 96 changes to the lowest. Another learned potential relaxed 144 more starts. DFT relaxed 4 of the proposed structures.", "known_errors": ["Against 9 binding energies of H, O and small molecules on Ru, Rh and Ir, derived from measurements, the mean absolute error was 0.33 eV (29% of the mean size) in rev-vdW-DF2, 0.49 (43%) in r²SCAN+rVV10, 0.33 (29%) in optB88-vdW and 0.29 (25%) in RPBE. In rev-vdW-DF2, all of them were too strong. RPBE's error is mostly that of NH₃ and two alkanes, which it binds too weakly or not at all. In rev-vdW-DF2, 7 differences between them of over 0.2 eV (0.61 on average) were 25% off, and 100% had the right sign. So rev-vdW-DF2 missed our pass mark (0.2 eV and 25%, with differences under 50% off and 85% right in sign). Trends between faces are barely tested. No measured case had a halogen, a precursor or a large ligand, or was on Mo or a compound.", "A random 75 early fragments were searched again, about three times as hard and from another seed. In rev-vdW-DF2 that found a state over 0.1 eV lower (3% of a mean formation energy) in 6 of them, by at most 0.8 eV. The larger ones among them had had about 50 to 65 starts on PET-MAD, where later ones have 112."], "first_starts_that_became_something_else_on_PET-MAD": {"[CH3][CH]([CH3])[N]1[BH2]2[N]([CH]([CH3])[CH3])[C]21[CH3]*": 1}, "adsorption_energy_eV": {"reaction": "BH2N(C(CH3)(NCH(CH3)2))(CH(CH3)2)(g) → BH2N(C(CH3)(NCH(CH3)2))(CH(CH3)2)*", "rev-vdW-DF2": -1.06, "r²SCAN+rVV10": -1.63, "optB88-vdW": -1.14, "RPBE": 0.97, "range": "2.60 eV, 217% of their mean size (0.57 eV without RPBE)", "signs": "differ, but only by RPBE's"}, "formation_energy_eV": {"reaction": "BH3(g) + 2 NH3(g) + 8 CH4(g) → BH2N(C(CH3)(NCH(CH3)2))(CH(CH3)2)* + 11 H2(g)", "rev-vdW-DF2": 4.15, "r²SCAN+rVV10": 4.57, "optB88-vdW": 4.05, "RPBE": 7.97, "range": "3.92 eV, 76% of their mean size (0.52 eV without RPBE)", "signs": "agree"}, "desorption": {"about": "Whole, by detailed balance with an ideal gas, assuming that every collision sticks with no barrier, on 15 sites a nm². It may react sooner. The adsorbate's atoms vibrate harmonically on a rigid slab, with imaginary modes and those under 50 cm⁻¹ raised to that, which understates the entropy of what is loosely bound.", "°C": [200, 300, 400], "rev-vdW-DF2_zero_point_change_on_adsorbing_eV": -0.01, "free_energy_of_adsorption_at_10_Pa_eV": {"rev-vdW-DF2": [0.46, 0.78, 1.1], "r²SCAN+rVV10": [-0.1, 0.21, 0.53], "optB88-vdW": [0.38, 0.7, 1.01]}, "log10_rate_constant_per_s": {"rev-vdW-DF2": [8.8, 10.6, 11.9], "r²SCAN+rVV10": [2.7, 5.7, 7.7], "optB88-vdW": [7.9, 9.9, 11.3], "range": [6.1, 4.9, 4.2]}, "unbound_at_this_structure_or_too_weakly_bound_for_a_rate_in": ["RPBE"]}, "in_rev-vdW-DF2": {"bonded": "B to 3 Cu; H to 1 Cu (×2); N to 1 Cu", "bonds_to_the_slab_Å": {"B1–Cu(s)": [2.17, 2.23, 2.28], "H2–Cu(s)": [1.77], "H3–Cu(s)": [1.81], "N10–Cu(s)": [2.08]}, "own_bonds_Å": {"B1–H2": 1.26, "B1–H3": 1.25, "B1–N4": 1.49, "N4–C5": 1.39, "C5–C6": 1.51, "C5–N10": 1.31, "N10–C11": 1.49, "C11–C13": 1.53, "C11–C17": 1.53, "N4–C21": 1.5, "C21–C23": 1.53, "C21–C27": 1.53}, "bader_charge_e": -0.24, "bader_charges_e": {"B1": 1.46, "N4": -1.35, "C5": 1.0, "C6": 0.02, "N10": -1.1, "C11": 0.32, "C13": 0.02, "C17": 0.02, "C21": 0.31, "C23": 0.01, "C27": 0.03}, "work_function_eV": {"clean": 5.04, "with_it": 3.82}, "d_band_centre_of_the_bonded_atoms_when_clean_eV": -2.45, "largest_move_of_a_slab_atom_Å": 0.21, "wavenumbers_cm-1": "39 56 61 69 97 117 122 135 154 173 186 195 212 233 250 270 282 309 318 370 383 401 410 468 492 560 565 620 649 730 769 859 888 898 904 930 932 942 975 1008 1009 1054 1097 1107 1118 1118 1130 1148 1154 1183 1264 1270 1294 1320 1342 1349 1354 1366 1370 1385 1418 1424 1426 1431 1436 1442 1443 1451 1456 1462 1524 2081 2131 2714 2807 2927 2935 2937 2947 2978 2995 2996 3001 3008 3008 3021 3023 3025 3057 3100", "poses_and_their_eV_above_it_on_the_structures_mesh": [["B to 3 Cu; H to 1 Cu (×2); N to 1 Cu", 0.0], ["B to 3 Cu; H to 1 Cu (×2); N to 1 Cu", 0.02], ["B to 3 Cu; H to 1 Cu (×2); N to 1 Cu", 0.16]], "structure_Å": "B1 0.00 0.00 1.69; H2 -1.16 -0.48 1.80; H3 0.01 1.24 1.85; N4 0.98 -0.68 2.58; C5 0.72 -1.96 3.06; C6 1.08 -2.24 4.50; H7 0.26 -2.77 4.99; H8 1.27 -1.32 5.05; H9 1.97 -2.88 4.56; N10 0.14 -2.84 2.29; C11 -0.45 -4.09 2.83; H12 -0.78 -4.63 1.91; C13 -1.75 -3.83 3.60; H14 -1.59 -3.33 4.57; H15 -2.25 -4.79 3.80; H16 -2.43 -3.21 3.00; C17 0.52 -5.07 3.50; H18 0.71 -4.84 4.56; H19 1.48 -5.09 2.96; H20 0.09 -6.08 3.45; C21 2.10 0.17 3.10; H22 2.33 0.82 2.22; C23 3.39 -0.58 3.40; H24 3.59 -1.35 2.64; H25 4.23 0.13 3.36; H26 3.40 -1.05 4.39; C27 1.67 1.13 4.22; H28 0.75 1.65 3.96; H29 2.47 1.88 4.36; H30 1.53 0.62 5.18; Cu(s) -1.23 -0.70 0.04; Cu(s) 1.37 -0.68 0.00; Cu(s) 0.11 1.53 0.07; Cu(s) 0.10 -2.89 0.21"}, "run_times": ["a search for a fragment's poses with the learned potential PET-MAD (130 atoms): 1,342 s on 16 vCPUs (AMD EPYC).", "relaxations with a learned potential, and not DFT (130 atoms): 35 s on one shared H100.", "rev-vdW-DF2 relaxation of a slab, 5 runs (100 to 130 atoms): 52 to 1,919 s each on 16 vCPUs (AMD EPYC, Intel Xeon).", "rev-vdW-DF2 single point on a slab, with a search for lower electronic states, 3 runs (100 to 130 atoms): 39 to 812 s each on 16 vCPUs (AMD EPYC, Intel Xeon).", "r²SCAN+rVV10 single point on a slab, with a search for lower electronic states, 2 runs (100 to 130 atoms): 264 to 273 s each on 16 vCPUs (AMD EPYC).", "optB88-vdW single point on a slab, with a search for lower electronic states, 2 runs (100 to 130 atoms): 192 to 194 s each on 16 vCPUs (Intel Xeon).", "RPBE single point on a slab, with a search for lower electronic states, 2 runs (100 to 130 atoms): 118 to 337 s each on 16 vCPUs (Intel Xeon).", "rev-vdW-DF2 force constants of an adsorbate by finite differences in the DFT code, 5 runs (130 atoms): 1,560 to 3,996 s each on 16 vCPUs (AMD EPYC, Intel Xeon)."]}